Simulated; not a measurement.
{"formula": "InGa3O6", "space_group": "P-1", "property": "self-trapping of a carrier as a small polaron", "of": {"carrier": "electron"}, "method": {"name": "r²SCAN supercell at one k-point, searched from several distortions in PBEsol, with the carrier's self-interaction avoided by taking its energy from an orbital of the distorted, neutral cell and its forces from a run with a twentieth of it", "program": "VASP 6.6.1, with our DFT code for the permittivities", "known_error": "In 34 cases in oxides and halides, of which only three were free holes, it agreed with measurement on whether a carrier traps itself."}, "notes": ["A starting distortion around a single atom was calculated for Ga and In, and for no other element.", "Only a few of the crystal's bonds and sites were distorted, so a trap elsewhere isn't ruled out.", "The remaining notes are on the crystal's structure and ground state.", "The gap in r²SCAN is typically 20 to 30% too narrow, by our tests."], "values": {"trapping_energy_eV": 0.0}, "structure": {"cell": {"a": 6.289, "b": 6.498, "c": 6.677, "alpha": 72, "beta": 61.95, "gamma": 75.79}, "sites": [["In", "2i", 0.0768, 0.3118, 0.195], ["Ga", "2i", 0.1081, 0.1729, 0.7089], ["Ga", "2i", 0.4052, 0.8117, 0.2941], ["Ga", "2i", 0.4222, 0.6883, 0.8169], ["O", "2i", 0.0628, 0.6664, 0.0614], ["O", "2i", 0.1295, 0.9665, 0.2635], ["O", "2i", 0.2392, 0.3233, 0.4042], ["O", "2i", 0.3013, 0.6778, 0.6035], ["O", "2i", 0.3683, 0.0101, 0.7688], ["O", "2i", 0.4555, 0.3527, 0.9321]], "relaxed_in": "r²SCAN", "starting_structure": "an ordered model of a disordered alloy, made by putting other elements into a structure from the Materials Project or the Crystallography Open Database and relaxing it with the learned potential PET-OMat"}, "ground_state": {"method": "r²SCAN", "program": "our DFT code", "energy_above_hull_meV_per_atom": 12, "magnetic_order": "none"}, "notes_on_the_results": {"notes": ["The supercell has 80 atoms, and its images lie 9.7 Å apart. In that cell, at one mean-value k-point, away from Γ, VASP relaxed five starting distortions with PBEsol, in which none bound the electron, and then the likeliest of them with r²SCAN. In r²SCAN, at that k-point, the undistorted cell's lowest empty orbital is 50% on O, 35% on Ga and 15% on In, counting only what lies within spheres about the atoms, which would miss much of it if it is s-like.", "No self-trapped electron was found. From the likeliest starting structure it spread too far to count as localised in both functionals, even when the forces that it exerts on the atoms were artificially increased. So the trapping energy is given as 0. A large polaron, wider than the cell, isn't ruled out."]}, "run_times": {"this_property": ["Our DFT code, r²SCAN single point (20 atoms, 48 k-points): 10 s on 4 vCPUs (AMD EPYC).", "Our DFT code, r²SCAN DFPT Γ-point phonons, permittivity and Born charges with their ground state (20 atoms, 80 k-points, 80-point k-mesh for the density and further k-points of its own for the field's response): 2.5 min on 16 vCPUs (AMD EPYC).", "pydefect, finite-size charge corrections: 2 s on 4 vCPUs (AMD EPYC)."]}}